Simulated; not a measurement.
{"formula": "Sc4Pd2AgAu", "space_group": "R-3m", "property": "Bader charges", "method": {"name": "r²SCAN, with Bader's analysis of the density", "program": "our DFT code", "known_error": "In our tests on over 100 crystals, our DFT code's and VASP's mean charges of an element differed by 0.01 e in the median, and by about 0.3 e at most, in perchlorates, where our DFT code's match a calculation with all the electrons."}, "notes": ["A Bader charge is not an oxidation state: in a salt it's usually smaller, and in an alloy it also counts how the atoms share the space.", "Our own script averages the atoms' charges, and gives any maximum of the density on a bond between two like atoms of a non-metal or metalloid to those atoms.", "Electrons between the atoms, as in an electride, count as an atom's unless the density has a maximum there.", "The values leave out spin–orbit coupling."], "values": {"mean_charges_e": {"Sc": 1.61, "Pd": -1.64, "Ag": -1.29, "Au": -1.85}, "mean_basin_volumes_Å3": {"Sc": 11.2, "Pd": 26.1, "Ag": 24.7, "Au": 28.3}}, "structure": {"cell": {"a": 4.73, "c": 23.212}, "sites": [["Sc", "6c", 0, 0, 0.126], ["Sc", "6c", 0, 0, 0.376], ["Pd", "6c", 0, 0, 0.2527], ["Ag", "3a", 0, 0, 0], ["Au", "3b", 0, 0, 0.5]], "relaxed_in": "r²SCAN", "starting_structure": "a calculated one from the Alexandria database"}, "ground_state": {"method": "r²SCAN", "program": "our DFT code", "energy_above_hull_meV_per_atom": 23, "magnetic_order": "none"}, "run_times": {"this_property": ["Our DFT code, r²SCAN single point with Bader charges (8 atoms, 784 k-points): 20 s on 4 vCPUs (AMD EPYC)."]}}